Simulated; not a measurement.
{"property": "binding energies and charge levels of a defect pair", "host": "zinc-blende InP", "formula": "InP", "space_group": "F-43m", "defect": "Be on a site of In next to Mg on a site of In", "symbol": "Be_In–Mg_In", "method": "The defects' values and the gaps are calculated by DFT, and not measured. The main ones are the hybrid HSE06's, with r²SCAN's beside them where those were obtained. The program is the DFT code, a plane-wave PAW code, at 420 eV, with one mean-value k-point in each supercell. In every functional the cell is held at r²SCAN's lattice, and the host's sites and the distances between them are r²SCAN's. At each charge r²SCAN relaxed many starts in the small cell (sites, bonds made or broken, spins and random moves), and the best of those in the main cell. HSE06 then relaxed the best few at the charges that might be stable, with further starts where a carrier might settle on one atom. In the main cell the lowest states' energies add r²SCAN's change from that k-point to a 2×2×2 mesh. Charged cells have Kumagai and Oba's correction (Phys. Rev. B 89, 195205), by our own code, with the static permittivity. Band edges are the perfect crystal's in the same functional, a hybrid's from a coarse mesh plus r²SCAN's change to a fine one, and they aren't shifted to the measured gap. As a check of the size, r²SCAN's lowest structures were relaxed again in the large cell. There is no spin–orbit coupling, dispersion term or vibrational energy. Each run's spin is collinear and fixed. Open shells with no net spin were tried only on dangling bonds in a covalent crystal, or where some moments had turned over by themselves. Holes on separate anions were mostly tried only with parallel spins, so their net spin is undecided.", "known_error": "Against 60 measured levels of pairs, most of them in Si and none a deep one in an oxide, this method's HSE06 missed by 0.09 eV on average and by at most 0.42, so close levels or spins may be in the wrong order, and 14 of the 60 came out metastable or at or beyond a band's edge. Against 18 measured binding energies HSE06 missed by 0.21 eV on average and by at most 0.74, nearly always binding too strongly. Other functionals' values weren't checked against measurements. Levels in wide-gap oxides and nitrides are probably less sure, since they move with the share of exact exchange. The large cell moved about 95% of r²SCAN's levels and bindings by 0.09 eV or less, though it tends to move a layered host's further. Searching 61 defects again, with three times the random moves, found a lower state in HSE06 for 5 of them, by 0.2 to 0.5 eV, and at 7 of 183 stable charges.", "definitions": "The two parts are nearest neighbours of their kinds of site, and an interstitial lies beside its partner or on an atom beside it. A binding energy is the separate parts' energy less the pair's, so it's positive where they attract. At a fixed charge the parts share it in the cheapest way that their counted states allow, which may leave a hole (h⁺) or an electron (e⁻) to the crystal. At a given Fermi level each has its own stable charge, and electrons come and go at that level. A neutral defect is the lowest of its neutral state and its charged ones with their carriers given to the crystal, at the band's edge or self-trapped. Each charge has the lowest sites, shape and spin that were found for it, so a level may join states on unlike sites. Levels are thermodynamic. Stable charges, structures and unlabelled values are HSE06's. A level at or just beyond an edge is of a localised state, and may lie inside the real gap, above all where HSE06's is too narrow. Another functional's values are for the same charges, from its own valence band, and may lie outside its own gap. They're left out where no such state was obtained in it, or its lowest isn't counted. A state isn't counted if a carrier has over 30% of its weight spread on the far half of the atoms, so shallow, hydrogen-like levels are missing, and such a donor or acceptor shows as charged across the gap. Nor is one in which the host breaks down at an extreme charge, by joining its anions with more holes than the parts bring or by further atoms leaving their sites, though most that have a milder charge's shape do count, as do most pairs with v_O at +2. Such states weren't searched in full. A state's energy is its cell's less the perfect cell's, with its electrons exchanged at the valence band's top and no reservoir for its atoms. Its nearest atoms are in Å from its middle. An atom's moment is the spin in its share of the cell, which can be a neighbour's dangling bond's. A small v is a vacancy.", "notes_with_values_in_HSE06_unless_they_name_another_method": [], "band_gap_eV": {"HSE06": 1.35, "r2SCAN": 1.03}, "binding_energies": {"at_fixed_charge": [{"reaction": "Be_In(-1) + Mg_In(-1) + 2 h⁺ → Be_In–Mg_In(0)", "binding_eV": {"HSE06": 0.31}}, {"reaction": "Be_In(-1) + Mg_In(-1) → Be_In–Mg_In(-2)", "binding_eV": {"HSE06": -0.29, "r2SCAN": -0.29, "r2SCAN_in_the_large_cell": -0.29}}], "by_fermi_level_in_HSE06": [{"fermi_level": "the valence band's top", "reaction": "Be_In(-1) + Mg_In(-1) → Be_In–Mg_In(0) + 2 e⁻", "binding_eV": {"HSE06": 0.31}}, {"fermi_level": "mid-gap", "reaction": "Be_In(-1) + Mg_In(-1) → Be_In–Mg_In(-2)", "binding_eV": {"HSE06": -0.29}}, {"fermi_level": "the conduction band's bottom", "reaction": "Be_In(-1) + Mg_In(-1) → Be_In–Mg_In(-2)", "binding_eV": {"HSE06": -0.29}}], "between_neutral_defects_in_HSE06": {"binding_eV": {"HSE06": 0.31}, "with_their_carriers_in_the_crystal": ["Be_In(-1)", "Mg_In(-1)"]}, "further_apart_in_r2SCAN": {"charge": -2, "about": "Some pairings beyond nearest neighbours, on the nearest pair's kinds of site, each relaxed once at its spin, with no search. A negative energy means that it's bound more strongly.", "pairings": [{"sites_apart_Å": 5.91, "energy_above_the_nearest_pair_eV": {"r2SCAN": -0.08}}]}}, "stable_charges_in_HSE06": [0, -2], "charge_transition_levels": [{"transition": "(0/-2)", "above_valence_band_eV": {"HSE06": 0.3, "r2SCAN": 0.0, "r2SCAN_in_the_large_cell": 0.0}, "below_conduction_band_in_HSE06_eV": 1.05}], "parts_alone": {"Be_In": {"stable_charges_in_HSE06": [-1], "charge_transition_levels": []}, "Mg_In": {"stable_charges_in_HSE06": [-1], "charge_transition_levels": []}}, "states": [{"method": "HSE06, with r²SCAN's change to the finer mesh in its energy", "charge": 1, "stable_for_fermi_levels_eV": null, "net_spin_μB": 1, "structure": "One P lies between the sites, with 1 P at 2.16 Å, 1 Be at 2.34 Å, 1 In at 2.63 Å and 1 Mg at 2.75 Å. One P lies between the sites, with 1 P at 2.16 Å, 1 Mg at 2.53 Å and 2 In at 2.61 to 2.63 Å. One Be lies on a 4-fold site of In, with 4 P at 2.20 to 2.34 Å. One Mg lies 0.35 Å from a 4-fold site of In, with 4 P at 2.45 to 2.75 Å. A 4-fold site of P is empty, 1.18 Å from the P, 3.13 Å from the P and 2.75 Å from the Be. A 4-fold site of P is empty, 3.31 Å from the P, 1.20 Å from the P and 4.87 Å from the Be. The two empty sites are 4.18 Å apart. Its largest moments, in μB, are 0.43 on P and 0.21 on P.", "energy_eV": {"HSE06": 9188.891}, "of_which_Kumagai_Oba_correction_eV": 0.001}, {"method": "HSE06, with r²SCAN's change to the finer mesh in its energy", "charge": 0, "stable_for_fermi_levels_eV": [0.0, 0.3], "net_spin_μB": 0, "structure": "One Mg lies on a 4-fold site of In, with 3 P at 2.47 to 2.50 Å. One Be lies 0.31 Å from a 4-fold site of In, with 4 P at 2.18 to 2.22 Å. Those two atoms are 4.33 Å apart. Of the host's other atoms, these have drawn together: P–P from 4.18 to 2.25 Å. Of the host's other atoms, these have drawn apart: In–P from 2.56 to 3.88 Å.", "energy_eV": {"HSE06": 9188.156}, "of_which_Kumagai_Oba_correction_eV": 0, "nearest_atoms": ["Mg 1.53 -0.07 -1.53", "Be -1.53 0.07 1.53", "P -0.19 1.16 2.86", "P -2.86 1.16 0.19", "P -2.32 -1.84 2.32", "P -0.73 -1.85 0.73", "P -0.10 1.23 -2.87", "P 2.87 1.23 0.09", "P 2.85 -1.72 -2.85"], "next_state_found": {"method": "HSE06", "higher_by_eV": {"HSE06": 0.33}, "net_spin_μB": 0, "structure": "One P lies between the sites, with 1 P at 2.28 Å, 1 Mg at 2.48 Å and 2 In at 2.58 Å. One Mg lies 0.45 Å from a 4-fold site of In, with 4 P at 2.45 to 2.56 Å. One Be lies 0.61 Å from a 4-fold site of In, with 3 P at 2.16 to 2.17 Å. A 4-fold site of P is empty, 1.09 Å from the P, 2.84 Å from the Mg and 3.17 Å from the Be. Of the host's other atoms, these have drawn apart: In–P from 2.56 to 3.79 Å."}}, {"method": "HSE06, with r²SCAN's change to the finer mesh in its energy", "charge": -2, "stable_for_fermi_levels_eV": [0.3, 1.35], "net_spin_μB": 0, "structure": "One Be lies on a 4-fold site of In, with 4 P at 2.22 to 2.28 Å. One Mg lies on a 4-fold site of In, with 4 P at 2.54 to 2.56 Å. Those two atoms are 4.06 Å apart.", "energy_eV": {"HSE06": 9188.755}, "of_which_Kumagai_Oba_correction_eV": 0.503, "nearest_atoms": ["Be -1.44 0.00 1.44", "Mg 1.44 0.00 -1.44", "P -0.13 -1.24 0.13", "P -2.76 -1.27 2.76", "P -0.13 1.34 2.74", "P -2.74 1.34 0.13", "P 2.97 1.49 -0.06", "P 0.06 1.49 -2.97", "P 2.95 -1.41 -2.95"]}], "search": {"charges_tried": [-4, -3, -2, -1, 0, 1, 2], "r2SCAN_relaxations_in_the_small_cell": 286, "r2SCAN_relaxations_in_the_main_cell": 24, "HSE06_relaxations": 5}, "host_crystal": {"lattice": "relaxed in r²SCAN", "primitive_cell_Å": ["2.9536 -2.9536 0.0000", "-2.9536 0.0000 -2.9536", "2.9536 2.9536 0.0000"], "atoms_Å": ["In 0.0000 0.0000 0.0000", "P 1.4768 -1.4768 -1.4768"], "static_permittivity_in_r2SCAN_xx_yy_zz": [12.7, 12.7, 12.7], "supercells": {"small": {"atoms": 64, "nearest_image_Å": 11.8}, "main": {"atoms": 216, "nearest_image_Å": 17.7, "matrix": [[-3, -6, -3], [-3, 0, 3], [-3, 0, -3]], "k_point": [0.23, -0.23, -0.25]}, "large": {"atoms": 512, "nearest_image_Å": 23.6}}}, "run_times": ["search of many r²SCAN relaxations, four at a time, in the small cell, 11 runs (64 atoms): 563 to 2,867 s each on 16 vCPUs (AMD EPYC, Intel Xeon).", "r²SCAN relaxation, in the main cell, 26 runs: 4 to 14 s each on one H100.", "HSE06 band edges, in the primitive cell (2 atoms): 10 s on 32 vCPUs (AMD EPYC).", "r²SCAN band edges, in the primitive cell, 2 runs (2 atoms): 5 to 24 s each on 32 vCPUs (AMD EPYC).", "HSE06 relaxation, in the main cell, 6 runs: 12 to 32 s each on one H100.", "r²SCAN single point, in the main cell on 2×2×2 k-points, 8 runs: 9 to 15 s each on one H100.", "r²SCAN single point, in the main cell, 3 runs: 5 to 6 s each on one H100.", "r²SCAN relaxation, in the large cell, 3 runs: 12 to 18 s each on one H100."]}